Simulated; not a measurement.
{"formula": "InBO3", "space_group": "R-3c", "property": "orbital make-up of the electronic states", "method": {"name": "r²SCAN, with Löwdin's projections of the states", "program": "our DFT code", "known_error": "In our tests on 61 crystals, our DFT code and VASP agreed within 0.05 eV on a centre and 1 point on a share nine times in ten, but another choice of orbitals often changes a share by 10 to 60% of itself, and typically moves a centre by 0.1 eV, or by 0.3 for an early metal's d and 0.7 for a metal's p."}, "notes": ["Our DFT code projects the states on free atoms' orbitals, made orthogonal by Löwdin's method, and our own script averages over energy, so counts and shares are approximate.", "A shell's centre is the mean energy of the middle 80% of its filled states, over all its element's atoms, and its marks are the means around their 10% and 90% points. Its count includes its share of the bonds, so a formally empty shell has one too.", "What a shell has below the lowest energy that is counted, as in the 2s bands of N, O and F, is left out, so its count can be short.", "Energies are from the valence-band top, and states are counted down to −12 eV, or −17 for In 5s. A shell may have gaps between its marks, so its centre is a mean and needn't be a level. Weight in a distant band can pull a mark far out, and the centre too.", "The shares of the highest filled and the lowest empty state are means over any states that are degenerate with them. Those within 0.3 eV can differ, since a flatter band nearby can outweigh that state.", "The rest of the states lies in shells that aren't named, such as most elements' outer s, or in no orbital, as between the atoms.", "These states are calculated without spin–orbit coupling, which would split In 5p.", "The remaining notes are on the crystal's structure and ground state.", "The gap in r²SCAN is typically 20 to 30% too narrow, by our tests."], "structure": {"cell": {"a": 4.841, "c": 15.513}, "sites": [["In", "6b", 0, 0, 0], ["B", "6a", 0, 0, 0.25], ["O", "18e", 0.2844, 0, 0.25]], "relaxed_in": "r²SCAN", "starting_structure": "a measured one from the Crystallography Open Database"}, "values": {"filled_shells": {"In 5s": {"electrons_per_atom": 0.5, "centre_eV": -5.53, "lower_mark_eV": -6.8, "upper_mark_eV": -2.4}, "In 5p": {"electrons_per_atom": 0.7, "centre_eV": -3.91, "lower_mark_eV": -6.0, "upper_mark_eV": -1.6}, "B 2p": {"electrons_per_atom": 1.0, "centre_eV": -4.38, "lower_mark_eV": -5.9, "upper_mark_eV": -2.2}, "O 2p": {"electrons_per_atom": 4.9, "centre_eV": -2.78, "lower_mark_eV": -5.9, "upper_mark_eV": -0.6}}, "shares_within_0.3_eV_of_the_valence_band_top_percent": {"O 2p": 96, "In 5p": 1, "the rest": 3}, "shares_within_0.3_eV_of_the_conduction_band_bottom_percent": {"In 5s": 55, "O 2p": 6, "In 5p": 3, "B 2p": 1, "the rest": 35}, "shares_of_the_highest_filled_state_percent": {"O 2p": 96, "the rest": 3}, "shares_of_the_lowest_empty_state_percent": {"In 5s": 59, "O 2p": 4, "the rest": 37}}, "ground_state": {"method": "r²SCAN", "program": "our DFT code", "energy_above_hull_meV_per_atom": 0, "magnetic_order": "none"}, "run_times": {"this_property": ["Our DFT code, r²SCAN single point with density of states (10 atoms, 6×6×6 k-mesh, 14×14×14 k-mesh for the density of states): 10 s on 16 vCPUs (AMD EPYC)."]}}